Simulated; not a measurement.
{"formula": "HfRh5Si", "space_group": "P4/mmm", "property": "Bader charges", "method": {"name": "r²SCAN, with Bader's analysis of the density", "program": "our DFT code", "known_error": "In our tests on over 100 crystals, our DFT code's and VASP's mean charges of an element differed by 0.01 e in the median, and by about 0.3 e at most, in perchlorates, where our DFT code's match a calculation with all the electrons."}, "notes": ["A Bader charge is not an oxidation state: in a salt it's usually smaller, and in an alloy it also counts how the atoms share the space.", "Our own script averages the atoms' charges, and gives any maximum of the density on a bond between two like atoms of a non-metal or metalloid to those atoms.", "Electrons between the atoms, as in an electride, count as an atom's unless the density has a maximum there.", "The values leave out spin–orbit coupling."], "structure": {"cell": {"a": 3.969, "c": 6.585}, "sites": [["Hf", "1a", 0, 0, 0], ["Rh", "1c", 0.5, 0.5, 0], ["Rh", "4i", 0, 0.5, 0.2925], ["Si", "1d", 0.5, 0.5, 0.5]], "relaxed_in": "r²SCAN", "starting_structure": "a calculated one from the Alexandria database"}, "values": {"mean_charges_e": {"Hf": 1.78, "Rh": -0.55, "Si": 0.96}, "mean_basin_volumes_Å3": {"Hf": 11.8, "Rh": 16.5, "Si": 9.2}}, "ground_state": {"method": "r²SCAN", "program": "our DFT code", "energy_above_hull_meV_per_atom": 63, "magnetic_order": "none"}, "run_times": {"this_property": ["Our DFT code, r²SCAN single point with Bader charges (7 atoms, 810 k-points): 46 s on 4 vCPUs (Intel Xeon)."]}}